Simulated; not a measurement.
{"formula": "Mg4Rh5Ga", "space_group": "P4/mmm", "property": "electric field gradients and quadrupole couplings", "method": {"name": "r²SCAN", "program": "dft", "known_error": "In our tests on 74 crystals, 83 quadrupole couplings of various elements lay typically 10% from the measured ones, and within 25% four times in five, though small ones can be far off."}, "notes": ["The gradients are for atoms at rest. Vzz is the tensor's principal value of largest size. A coupling is the size of eQVzz/h, for the isotope's tabulated quadrupole moment Q (Stone, IAEA, INDC(NDS)-0833, 2021). A site's number counts its element's sites in the structure's order."], "caution": "Some of these results are doubtful; see the notes after them.", "values": {"sites": {"Mg1": {"Vzz_1e21_V_per_m2": 0.03}, "Mg2": {"Vzz_1e21_V_per_m2": 0.16, "asymmetry": 0.0, "isotope": "25Mg", "quadrupole_coupling_size_MHz": 0.776, "highest_NQR_line_MHz": 0.233}, "Rh1": {"Vzz_1e21_V_per_m2": 0.17, "asymmetry": 0.0}, "Rh2": {"Vzz_1e21_V_per_m2": 0.7, "asymmetry": 0.0}, "Rh3": {"Vzz_1e21_V_per_m2": -1.51, "asymmetry": 0.0}, "Ga": {"Vzz_1e21_V_per_m2": -1.96, "asymmetry": 0.0, "Vzz_axis": "along c", "isotope": "69Ga", "quadrupole_coupling_size_MHz": 8.11, "highest_NQR_line_MHz": 4.05}}}, "structure": {"cell": {"a": 3.063, "c": 15.418}, "sites": [["Mg", "2g", 0, 0, 0.1011], ["Mg", "2g", 0, 0, 0.3026], ["Rh", "1c", 0.5, 0.5, 0], ["Rh", "2h", 0.5, 0.5, 0.2022], ["Rh", "2h", 0.5, 0.5, 0.408], ["Ga", "1b", 0, 0, 0.5]], "relaxed_in": "r²SCAN", "starting_structure": "a calculated one from the Alexandria database"}, "ground_state": {"method": "r²SCAN", "program": "dft", "energy_above_hull_meV_per_atom": 18, "magnetic_order": "none"}, "notes_on_the_results": {"notes": ["By Löwdin's projections, Ga's p orbital along the axis of Vzz holds 0.87 electrons, and the two across it 0.73 each on average. These counts move charge from anions to cations, so they compare only between sites with like neighbours, and to about 0.03 electron. In our tests an imbalance of under 0.2 electron followed the gradient poorly.", "At Mg1, Mg2, Rh1, Rh2 and Rh3, a coarser mesh of k-points may change the gradient by up to a quarter, or by 0.04 × 10²¹ V/m² where it is small.", "At Mg1 the asymmetry comes out as 0.00, and 25Mg's coupling and highest NQR line as 0.163 and 0.049 MHz. Only Vzz is given as a value, and it shows only that the gradient is near zero, since in a metal so small a one may be mostly the k-mesh's noise."]}, "run_times": {"this_property": ["r²SCAN single point with electric field gradients (10 atoms, 2,888 k-points): 15 s on 16 vCPUs (AMD EPYC).", "r²SCAN single point with electric field gradients (10 atoms, 1,350 k-points): 33 s on 4 vCPUs (AMD EPYC).", "r²SCAN single point (10 atoms, 676 k-points): 15 s on 4 vCPUs (AMD EPYC).", "Together these used 7.2 vCPU-minutes."]}}